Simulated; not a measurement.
{"formula": "BaPtIn2Ge", "space_group": "I4mm", "property": "band gap", "method": {"name": "HSE06, without phonons or spin–orbit coupling", "program": "dft", "known_error": "In our tests HSE06 closed several narrow gaps, of up to 0.3 eV, and an optical one of 0.75 eV. A zero can also be false where the real crystal has a lower symmetry."}, "structure": {"cell": {"a": 4.678, "c": 11.43}, "sites": [["Ba", "2a", 0, 0, 0], ["Pt", "2a", 0, 0, 0.3703], ["In", "4b", 0, 0.5, 0.2478], ["Ge", "2a", 0, 0, 0.5866]], "relaxed_in": "r²SCAN", "starting_structure": "a guess, made by putting other elements into another crystal's structure, and relaxing or resizing it with learned potentials"}, "values": {"band_gap_eV": 0.0, "band_gap_with_spin_orbit_eV": null}, "ground_state": {"method": "r²SCAN", "program": "dft", "energy_above_hull_meV_per_atom": 0, "band_gap_eV": 0.0, "band_gap_with_spin_orbit_eV": 0.0, "magnetic_order": "none"}, "notes_on_the_results": {"notes": ["HSE06 with spin–orbit coupling wasn't run, since so plain a metal would have no gap with it either."]}, "run_times": {"this_property": ["HSE06 single point with band energies (5 atoms, 147 k-points, bands at 6 k-points): 17 min on 16 vCPUs (AMD EPYC)."]}}